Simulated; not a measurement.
{"formula": "Sr2Ag3AuZn4", "space_group": "P-4m2", "property": "relaxed structure and formation energy", "method": {"name": "r²SCAN", "program": "dft", "known_error": "On alloys and other crystals with few anions or none in our tests, it missed measured formation enthalpies by 0.05 eV per atom and volumes by 1.5% on average. Its competing phases and elements may have used any of our builds. Put on one zero, their energies agreed within 0.13 meV per atom in nine of ten, but about one magnetic run in fifty ended in another state."}, "notes": ["A learned potential took the relaxation's first steps, and DFT finished it. No distortion of lower symmetry was looked for, except any that an order of spins or orbitals brings, so the crystal may be unstable against one.", "The values with spin–orbit coupling rest on a further run, with no atom moved. All the others leave it out.", "The hull is built from a list of measured and predicted phases of these elements, in the same method. Most of those were relaxed by a learned potential and then loosely by DFT, which in a few left the potential's cell as it was.", "In our tests the cohesive energies of 22 transition metals missed by 0.4 eV per atom on average, and a compound carries its elements' errors in proportion.", "The states at the Fermi level are averaged over about 0.1 eV.", "A label such as Ag1 counts that element's sites, in the structure's order.", "The formation energy is relative to fcc Sr (ferromagnetic in r²SCAN, unlike the real metal; the moments lower that metal by about 8 meV per Sr atom), fcc Ag, fcc Au and hcp Zn.", "Our list of phases has no other structure of this formula, so none was compared."], "values": {"formation_energy_eV_per_atom": -0.285, "energy_above_hull_meV_per_atom": 50, "cohesive_energy_eV_per_atom": 2.44, "band_gap_eV": 0.0, "states_at_fermi_level_per_eV_per_atom": 0.45, "unenhanced_sommerfeld_coefficient_mJ_per_K2_per_mol_of_atoms": 1.06, "density_g_per_cm3": 7.36, "volume_Å3_per_atom": 21.61, "magnetic_order": "none", "formation_energy_with_spin_orbit_eV_per_atom": -0.288, "band_gap_with_spin_orbit_eV": 0.0, "states_at_fermi_level_with_spin_orbit_per_eV_per_atom": 0.45, "dimensions_of_bonding": 3, "is_polar": false, "nearest_neighbours_Å": {"Ag–Zn": 2.58, "Au–Zn": 2.61, "Sr–Ag": 3.39}, "neighbours": {"Sr": "6 Ag (2 at 3.39 and 4 at 3.53 Å), 2 Au at 3.39 Å and 9 Zn (4 at 3.45, 4 at 3.51 and 1 at 3.68 Å)", "Ag1": "4 Zn at 2.61 Å, 4 Au at 3.28 Å and 4 Sr at 3.39 Å", "Ag2": "5 Zn (1 at 2.58 and 4 at 2.63 Å) and 4 Sr at 3.53 Å", "Au": "4 Zn at 2.61 Å, 4 Ag at 3.28 Å and 4 Sr at 3.39 Å", "Zn1 and Zn2": "4 Ag at 2.63 Å, 4 Zn at 3.28 Å and 4 Sr at 3.45 Å", "Zn3": "3 Ag (1 at 2.58 and 2 at 2.61 Å), 2 Au at 2.61 Å and 5 Sr (4 at 3.51 and 1 at 3.68 Å)"}, "lowest_mixture_of_other_formulas": [{"formula": "Sr2Ag6Zn3", "space_group": "R-3c", "share_of_atoms": 0.55, "formation_energy_eV_per_atom": -0.226, "structure_is_by_analogy": true}, {"formula": "Sr4Zn51", "space_group": "R-3", "share_of_atoms": 0.162, "formation_energy_eV_per_atom": -0.219, "structure_is_from": "the Materials Project"}, {"formula": "SrAuZn", "space_group": "P-6m2", "share_of_atoms": 0.159, "formation_energy_eV_per_atom": -0.617, "structure_is_from": "Alexandria"}, {"formula": "Sr3Au4Zn4", "space_group": "Immm", "share_of_atoms": 0.129, "formation_energy_eV_per_atom": -0.598, "structure_is_from": "OQMD"}], "energy_above_that_mixture_meV_per_atom": 50}, "structure": {"cell": {"a": 4.637, "c": 10.047}, "sites": [["Sr", "2g", 0, 0.5, 0.2456], ["Ag", "1a", 0, 0, 0], ["Ag", "2g", 0, 0.5, 0.6235], ["Au", "1b", 0.5, 0.5, 0], ["Zn", "1c", 0.5, 0.5, 0.5], ["Zn", "1d", 0, 0, 0.5], ["Zn", "2g", 0, 0.5, 0.8799]], "relaxed_in": "r²SCAN", "before_relaxation": {"source": "a calculated one from the Alexandria database", "space_group": "P-4m2", "cell": {"a": 4.573, "c": 10.697}, "sites": [["Sr", "2g", 0, 0.5, 0.2454], ["Ag", "1a", 0, 0, 0], ["Ag", "2g", 0, 0.5, 0.6304], ["Au", "1b", 0.5, 0.5, 0], ["Zn", "1c", 0.5, 0.5, 0.5], ["Zn", "1d", 0, 0, 0.5], ["Zn", "2g", 0, 0.5, 0.8738]]}}, "notes_on_the_results": {"notes": ["No lower state came from starting with parallel spins."]}, "run_times": {"relaxation_and_ground_state": ["The learned potential PET-MAD, first guess at the structure, which DFT may not use (10 atoms): 15 s on 4 vCPUs (AMD EPYC).", "r²SCAN single point, 5 runs (10 atoms): from 15 s (144 k-points, light settings) to 27 s (432 k-points) on 4 vCPUs (AMD EPYC), summing to 1.8 min.", "r²SCAN relaxation (10 atoms, 192 k-points, 9 steps): 16 s on 16 vCPUs (AMD EPYC).", "r²SCAN single point with band energies (10 atoms, 196 k-points, bands at 121 k-points): 15 s on 16 vCPUs (AMD EPYC).", "r²SCAN single point with density of states (10 atoms, 147 k-points, 1,176-point k-mesh for the density of states): 15 s on 16 vCPUs (AMD EPYC).", "r²SCAN+SOC single point with density of states (10 atoms, 147 k-points, 1,176-point k-mesh for the density of states): 54 s on 16 vCPUs (AMD EPYC).", "Together these used 35 vCPU-minutes."]}}